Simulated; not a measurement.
{"formula": "ZnTeO4", "space_group": "P2/c", "property": "spin–orbit splittings at the band edges", "method": {"name": "r²SCAN with spin–orbit coupling", "program": "dft", "known_error": "In our tests on 11 semiconductors with no atom heavier than tellurium, r²SCAN's split-off energies were typically 5% under the measured ones (in Carrier and Wei, arXiv:cond-mat/0403409), while its gaps are usually too narrow, and its spin splittings have had only one test against measurement (Sakano et al., arXiv:1205.3005)."}, "notes": ["The bands, and so the gap, were made self-consistent with spin–orbit coupling, with no atom moved.", "The crystal has an inversion, which with time reversal keeps every level twofold, so no band's spins are split.", "Coordinates of k are in the reciprocal axes of the conventional cell.", "The remaining notes are on the crystal's structure and ground state.", "The gap of an oxide of Zn, Cd, In or tetravalent Sn in r²SCAN is often half the real one."], "structure": {"cell": {"a": 4.702, "b": 5.661, "c": 5.042, "beta": 94.15}, "sites": [["Zn", "2e", 0, 0.1541, 0.25], ["Te", "2f", 0.5, 0.6639, 0.25], ["O", "4g", 0.2406, 0.1236, 0.5921], ["O", "4g", 0.2817, 0.3962, 0.0624]], "relaxed_in": "r²SCAN", "starting_structure": "a calculated one, made by putting other elements into a structure from the Materials Project or the Crystallography Open Database and relaxing it with the learned potential PET-OMat"}, "values": {"r²SCAN_gap_without_the_coupling_eV": 1.49, "r²SCAN_gap_with_the_coupling_eV": 1.5, "valence_top_at": "zone-boundary point k = (0.5, 0, 0)", "conduction_bottom_at": "Γ", "valence_spin_splitting_meV": 0, "valence_spin_splitting_coefficient_α_eV_Å": 0, "conduction_spin_splitting_meV": 0, "conduction_spin_splitting_coefficient_α_eV_Å": 0}, "ground_state": {"method": "r²SCAN", "program": "dft", "energy_above_hull_meV_per_atom": 0, "magnetic_order": "none"}, "notes_on_the_results": {"notes": ["Without the coupling, neither edge is a threefold level that lies clear of the other bands, so no split-off energy is given."]}, "run_times": {"this_property": ["r²SCAN+SOC single point with band energies (12 atoms, 72 k-points, with a search for the band edges over many further k-points): 11 s on 16 vCPUs (AMD EPYC)."]}}